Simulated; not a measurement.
{"series": "Responses to fields and strains: HfO2 with 4 La on cation sites and 2 anion vacancies, in a cell of 32 formula units, as a (001) film", "what_changes": "the strain", "about": "These values are gathered from the members' own records, and the series may have further members that aren't given here. A pair of members is compared in the methods that have both. The methods disagree on it if two put it in opposite orders, each by more than any stated margin, and it's otherwise too close to tell if one is within that margin. Signs are counted likewise. A percentage is null where the mean size is within the margin. Agreement between methods doesn't show that they're right.", "quantities": [{"quantity": "the polar phase's static permittivity normal to the film", "methods_and_checks": ["DFT, for one domain at 0 K, from structures that the learned potential PET-MAD proposed. Each functional has its own relaxations. Against measurements, the static permittivity of stress-free cells in r²SCAN+rVV10 had errors of −31 to +145% (8 values) in HfO2 and its alloys and −11 to +27% (6 values) in ZrO2 and its alloys."], "members": [{"member": "-2%", "note": "In every method the polar cell lies 25 to 26% of the way from the pure phase to the antipolar phase, so its piezoelectric constants can be far from an undistorted one's.", "r²SCAN+rVV10": 26.7, "r²SCAN": 25.7, "PBEsol": 28.7}, {"member": "0%", "r²SCAN+rVV10": 26.5, "r²SCAN": 27.3, "PBEsol": 28.1, "LDA": 27.4}, {"member": "2%", "note": "In every method the polar cell lies 29 to 32% of the way from the pure phase to the tetragonal phase, so its piezoelectric constants can be far from an undistorted one's.", "r²SCAN+rVV10": 27.9, "r²SCAN": 30.8, "PBEsol": 30.5, "LDA": 27.6}], "agreement": {"margin": 0.3, "all methods": {"on_each_member's_sign": {"agree": 3, "disagree": 0}, "on_each_pair's_order": {"agree": 1, "disagree": 1, "too_close_to_tell": 1}}, "r²SCAN against r²SCAN+rVV10": {"on_each_member's_sign": {"agree": 3, "disagree": 0}, "on_each_pair's_order": {"agree": 2, "disagree": 0, "too_close_to_tell": 1}, "mean_difference": 0.9, "mean_absolute_difference_as_percent_of_the_mean_size": 5.8, "mean_absolute_difference_in_changes_between_members_as_percent_of_their_mean_size": 278.6}, "PBEsol against r²SCAN+rVV10": {"on_each_member's_sign": {"agree": 3, "disagree": 0}, "on_each_pair's_order": {"agree": 2, "disagree": 0, "too_close_to_tell": 1}, "mean_difference": 2.07, "mean_absolute_difference_as_percent_of_the_mean_size": 7.6, "mean_absolute_difference_in_changes_between_members_as_percent_of_their_mean_size": 71.4}, "LDA against r²SCAN+rVV10": {"on_each_member's_sign": {"agree": 2, "disagree": 0}, "on_each_pair's_order": {"agree": 0, "disagree": 0, "too_close_to_tell": 1}, "mean_difference": 0.3, "mean_absolute_difference_as_percent_of_the_mean_size": 2.2, "mean_absolute_difference_in_changes_between_members_as_percent_of_their_mean_size": 85.7}}}, {"quantity": "the polar phase's e33, in C/m²", "methods_and_checks": ["DFT, for one domain at 0 K, from structures that the learned potential PET-MAD proposed. Each functional has its own relaxations. Signs are for an axis along the polarisation, as counted from the fluorite structure. This quantity wasn't checked against measurements in HfO2 or ZrO2."], "members": [{"member": "-2%", "note": "In every method the polar cell lies 25 to 26% of the way from the pure phase to the antipolar phase, so its piezoelectric constants can be far from an undistorted one's.", "r²SCAN+rVV10": 0.11, "r²SCAN": 0.08, "PBEsol": 0.27}, {"member": "0%", "r²SCAN+rVV10": -0.64, "r²SCAN": -0.64, "PBEsol": -0.64, "LDA": -0.68}, {"member": "2%", "note": "In every method the polar cell lies 29 to 32% of the way from the pure phase to the tetragonal phase, so its piezoelectric constants can be far from an undistorted one's.", "r²SCAN+rVV10": -1.2, "r²SCAN": -1.35, "PBEsol": -1.17, "LDA": -1.19}], "agreement": {"margin": 0.015, "all methods": {"on_each_member's_sign": {"agree": 3, "disagree": 0}, "on_each_pair's_order": {"agree": 3, "disagree": 0}}, "r²SCAN against r²SCAN+rVV10": {"on_each_member's_sign": {"agree": 3, "disagree": 0}, "on_each_pair's_order": {"agree": 3, "disagree": 0}, "mean_difference": -0.06, "mean_absolute_difference_as_percent_of_the_mean_size": 9.2, "mean_absolute_difference_in_changes_between_members_as_percent_of_their_mean_size": 11.5}, "PBEsol against r²SCAN+rVV10": {"on_each_member's_sign": {"agree": 3, "disagree": 0}, "on_each_pair's_order": {"agree": 3, "disagree": 0}, "mean_difference": 0.0633, "mean_absolute_difference_as_percent_of_the_mean_size": 9.7, "mean_absolute_difference_in_changes_between_members_as_percent_of_their_mean_size": 12.2}, "LDA against r²SCAN+rVV10": {"on_each_member's_sign": {"agree": 2, "disagree": 0}, "on_each_pair's_order": {"agree": 1, "disagree": 0}, "mean_difference": -0.015, "mean_absolute_difference_as_percent_of_the_mean_size": 2.7, "mean_absolute_difference_in_changes_between_members_as_percent_of_their_mean_size": 8.9}}}, {"quantity": "the polar phase's d33 with its plane clamped, in pm/V", "methods_and_checks": ["DFT, for one domain at 0 K, from structures that the learned potential PET-MAD proposed. Each functional has its own relaxations. Signs are for an axis along the polarisation, as counted from the fluorite structure. This quantity wasn't checked against measurements in HfO2 or ZrO2."], "members": [{"member": "-2%", "note": "In every method the polar cell lies 25 to 26% of the way from the pure phase to the antipolar phase, so its piezoelectric constants can be far from an undistorted one's.", "r²SCAN+rVV10": 0.58, "r²SCAN": 0.34, "PBEsol": 1.12}, {"member": "0%", "r²SCAN+rVV10": -1.77, "r²SCAN": -1.84, "PBEsol": -1.85, "LDA": -1.88}, {"member": "2%", "note": "In every method the polar cell lies 29 to 32% of the way from the pure phase to the tetragonal phase, so its piezoelectric constants can be far from an undistorted one's.", "r²SCAN+rVV10": -3.95, "r²SCAN": -5.09, "PBEsol": -4.29, "LDA": -3.92}], "agreement": {"margin": 0.05, "all methods": {"on_each_member's_sign": {"agree": 3, "disagree": 0}, "on_each_pair's_order": {"agree": 3, "disagree": 0}}, "r²SCAN against r²SCAN+rVV10": {"on_each_member's_sign": {"agree": 3, "disagree": 0}, "on_each_pair's_order": {"agree": 3, "disagree": 0}, "mean_difference": -0.483, "mean_absolute_difference_as_percent_of_the_mean_size": 23.0, "mean_absolute_difference_in_changes_between_members_as_percent_of_their_mean_size": 23.6}, "PBEsol against r²SCAN+rVV10": {"on_each_member's_sign": {"agree": 3, "disagree": 0}, "on_each_pair's_order": {"agree": 3, "disagree": 0}, "mean_difference": 0.04, "mean_absolute_difference_as_percent_of_the_mean_size": 15.2, "mean_absolute_difference_in_changes_between_members_as_percent_of_their_mean_size": 19.4}, "LDA against r²SCAN+rVV10": {"on_each_member's_sign": {"agree": 2, "disagree": 0}, "on_each_pair's_order": {"agree": 1, "disagree": 0}, "mean_difference": -0.04, "mean_absolute_difference_as_percent_of_the_mean_size": 2.4, "mean_absolute_difference_in_changes_between_members_as_percent_of_their_mean_size": 6.4}}}, {"quantity": "the monoclinic phase's static permittivity normal to the film, with its long axis (when stress-free) along the film's normal and its twofold axis in the film's plane", "methods_and_checks": ["DFT, for one domain at 0 K, from structures that the learned potential PET-MAD proposed. Each functional has its own relaxations. Against measurements, the static permittivity of stress-free cells in r²SCAN+rVV10 had errors of −31 to +145% (8 values) in HfO2 and its alloys and −11 to +27% (6 values) in ZrO2 and its alloys."], "members": [{"member": "-2%", "r²SCAN+rVV10": 16.6, "r²SCAN": 16.8, "PBEsol": 17.1, "LDA": 16.5}, {"member": "0%", "r²SCAN+rVV10": 16.2, "r²SCAN": 16.7, "PBEsol": 16.9, "LDA": 16.0}], "agreement": {"margin": 0.2, "all methods": {"on_each_member's_sign": {"agree": 2, "disagree": 0}, "on_each_pair's_order": {"agree": 0, "disagree": 0, "too_close_to_tell": 1}}, "r²SCAN against r²SCAN+rVV10": {"on_each_member's_sign": {"agree": 2, "disagree": 0}, "on_each_pair's_order": {"agree": 0, "disagree": 0, "too_close_to_tell": 1}, "mean_difference": 0.35, "mean_absolute_difference_as_percent_of_the_mean_size": 2.1, "mean_absolute_difference_in_changes_between_members_as_percent_of_their_mean_size": 75.0}, "PBEsol against r²SCAN+rVV10": {"on_each_member's_sign": {"agree": 2, "disagree": 0}, "on_each_pair's_order": {"agree": 0, "disagree": 0, "too_close_to_tell": 1}, "mean_difference": 0.6, "mean_absolute_difference_as_percent_of_the_mean_size": 3.7, "mean_absolute_difference_in_changes_between_members_as_percent_of_their_mean_size": 50.0}, "LDA against r²SCAN+rVV10": {"on_each_member's_sign": {"agree": 2, "disagree": 0}, "on_each_pair's_order": {"agree": 1, "disagree": 0}, "mean_difference": -0.15, "mean_absolute_difference_as_percent_of_the_mean_size": 0.9, "mean_absolute_difference_in_changes_between_members_as_percent_of_their_mean_size": 25.0}}}]}